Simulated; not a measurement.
{"formula": "CaIrIn3Ga", "space_group": "Pmma", "property": "relaxed structure and formation energy", "method": {"name": "r²SCAN", "program": "dft", "known_error": "On alloys and other crystals with few anions or none in our tests, it missed measured formation enthalpies by 0.05 eV per atom and volumes by 1.5% on average. Its competing phases and elements may have used any of our builds. Put on one zero, their energies agreed within 0.13 meV per atom in nine of ten, but about one magnetic run in fifty ended in another state."}, "notes": ["A learned potential took the relaxation's first steps, and DFT finished it. No distortion of lower symmetry was looked for, except any that an order of spins or orbitals brings, so the crystal may be unstable against one.", "The values with spin–orbit coupling rest on a further run, with no atom moved. All the others leave it out.", "The hull is built from a list of measured and predicted phases of these elements, in the same method. Most of those were relaxed by a learned potential and then loosely by DFT, which in a few left the potential's cell as it was.", "In our tests the cohesive energies of 22 transition metals missed by 0.4 eV per atom on average, and a compound carries its elements' errors in proportion.", "The states at the Fermi level are averaged over about 0.1 eV.", "A label such as In1 counts that element's sites, in the structure's order.", "The formation energy is relative to fcc Ca, fcc Ir, tetragonal In and α-Ga.", "Our list of phases has no other structure of this formula, so none was compared."], "values": {"formation_energy_eV_per_atom": -0.459, "energy_above_hull_meV_per_atom": 49, "cohesive_energy_eV_per_atom": 3.67, "band_gap_eV": 0.0, "states_at_fermi_level_per_eV_per_atom": 0.19, "unenhanced_sommerfeld_coefficient_mJ_per_K2_per_mol_of_atoms": 0.46, "density_g_per_cm3": 8.08, "volume_Å3_per_atom": 22.14, "magnetic_order": "none", "formation_energy_with_spin_orbit_eV_per_atom": -0.456, "band_gap_with_spin_orbit_eV": 0.0, "states_at_fermi_level_with_spin_orbit_per_eV_per_atom": 0.2, "dimensions_of_bonding": 3, "is_polar": false, "nearest_neighbours_Å": {"Ir–In": 2.58, "Ir–Ga": 2.69, "Ca–Ir": 3.17}, "neighbours": {"Ca": "1 Ir at 3.17 Å, 2 Ga at 3.20 Å and 10 In (4 at 3.44, 4 at 3.48 and 2 at 3.55 Å)", "Ir": "6 In (2 at 2.58 and 4 at 2.79 Å), 2 Ga at 2.69 Å and 1 Ca at 3.17 Å", "In1": "2 Ir at 2.58 Å (180° apart), 4 Ga at 3.03 Å, 4 In at 3.16 Å and 2 Ca at 3.55 Å [cuboctahedron]", "In2": "2 Ir at 2.79 Å, 4 In (1 at 2.92, 2 at 3.16 and 1 at 3.24 Å), 2 Ga at 3.13 and 3.39 Å and 4 Ca (2 at 3.44 and 2 at 3.48 Å)", "Ga": "2 Ir at 2.69 Å (100° apart), 8 In (4 at 3.03, 2 at 3.13 and 2 at 3.39 Å) and 2 Ca at 3.20 Å [distorted cuboctahedron]"}, "lowest_mixture_of_other_formulas": [{"formula": "CaIrIn4", "space_group": "Pmma", "share_of_atoms": 0.556, "formation_energy_eV_per_atom": -0.466, "structure_is_from": "the Materials Project"}, {"formula": "Ca2Ir3Ga9", "space_group": "Cmcm", "share_of_atoms": 0.259, "formation_energy_eV_per_atom": -0.627, "structure_is_by_analogy": true}, {"formula": "CaIrIn5", "space_group": "P4/mmm", "share_of_atoms": 0.13, "formation_energy_eV_per_atom": -0.415, "structure_is_from": "OQMD"}, {"formula": "CaIn2", "space_group": "P6_3/mmc", "share_of_atoms": 0.056, "formation_energy_eV_per_atom": -0.594, "structure_is_from": "the Materials Project"}], "energy_above_that_mixture_meV_per_atom": 49}, "structure": {"cell": {"a": 8.758, "b": 4.131, "c": 7.343}, "sites": [["Ca", "2e", 0.25, 0, 0.3814], ["Ir", "2e", 0.25, 0, 0.8135], ["In", "2a", 0, 0, 0], ["In", "4j", 0.0649, 0.5, 0.6833], ["Ga", "2f", 0.25, 0.5, 0.0477]], "relaxed_in": "r²SCAN", "before_relaxation": {"source": "a calculated one from the Open Quantum Materials Database", "space_group": "Pmma", "cell": {"a": 8.855, "b": 4.15, "c": 7.404}, "sites": [["Ca", "2e", 0.25, 0, 0.3836], ["Ir", "2e", 0.25, 0, 0.8132], ["In", "2a", 0, 0, 0], ["In", "4j", 0.0638, 0.5, 0.6831], ["Ga", "2f", 0.25, 0.5, 0.0505]]}}, "notes_on_the_results": {"notes": ["No moments survive from a start with parallel spins."]}, "run_times": {"relaxation_and_ground_state": ["The learned potential PET-MAD, first guess at the structure, which DFT may not use (12 atoms): 13 s on 4 vCPUs (AMD EPYC).", "r²SCAN single point, 4 runs (12 atoms): from 12 s (126 k-points, light settings) to 26 s (320 k-points) on 4 vCPUs (AMD EPYC), summing to 74 s.", "r²SCAN relaxation, 2 runs (12 atoms): 17 s (144 k-points, 6 steps) and 30 s (320 k-points, 5 steps) on 16 vCPUs (AMD EPYC).", "r²SCAN single point with band energies (12 atoms, 168 k-points, bands at 177 k-points): 14 s on 16 vCPUs (AMD EPYC).", "r²SCAN single point with density of states (12 atoms, 72 k-points, 576-point k-mesh for the density of states): 12 s on 16 vCPUs (AMD EPYC).", "r²SCAN+SOC single point with density of states (12 atoms, 72 k-points, 576-point k-mesh for the density of states): 53 s on 16 vCPUs (AMD EPYC).", "Together these used 39 vCPU-minutes."]}}